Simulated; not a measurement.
{"material": "amorphous Ba₀.₉Al₀.₁O₁.₀₅ on 3C-SiC", "family": "amorphous insulators on silicon, germanium and other cubic channels", "design": {"channel": "3C-SiC", "host": "Ba", "guest": "Al", "share": 0.1, "nitrogen": 0}, "what": "one periodic stack of amorphous Ba₀.₉Al₀.₁O₁.₀₅ and 3C-SiC(001), with two interfaces", "formula": "Al4Ba32C60O58Si70", "method": "A stack is periodic, with two abrupt interfaces on 3C-SiC(001), and has no native oxide, interlayer, hydrogen or fixed charge. Both of the channel's faces end in Si. The insulator has just enough extra anions to take the electrons of the faces' cut bonds. The insulator was melted and quenched between the faces by the learned potential PET-MAD, with every mass set to 25 u, under restraints that keep the channel whole, its back bonds free of anions, the anions apart and the film unpolarised. Then r²SCAN relaxed it for up to about eight steps at one k-point, with the channel's inner planes held, and lined up the two sides by the potentials at their atoms. The insulator's edges are medians over 6 cells of the glass alone, which PET-MAD quenched and r²SCAN relaxed. They are from PBE0 with 1/ε∞ of exact exchange, in one snapshot of PET-MAD's zero-point and 300 K vibrations. The channel's edges are HSE06's at r²SCAN's lattice, with the valence edge raised as spin–orbit coupling raises r²SCAN's. The code is our DFT code, but for the channel's lattice and spin–orbit shift and the glass's ε∞, which are VASP's.", "check_against_measurements": {"summary": "This method failed its check, against internal photoemission from one group on 12 channels and photoemission from seven groups on silicon. Between channels, a change in the insulator's conduction edge over the channel's valence edge was 0.68 eV off (root mean square), where 0.5 was allowed and predicting no change gives 0.70. A change of insulator was 0.69 eV off for electrons, against 0.64, and 0.87 for holes, against 0.92. Without silica, both were about twice as far off as predicting no change. Against internal photoemission, the conduction edges of insulators other than silica lay 0.5 eV too low on silicon, on average, and 0.5 eV too high on germanium. Barriers for holes were 0.7 eV too high on average, and Al₂O₃'s and HfO₂'s on silicon 0.9 to 2.3 eV too high. Nine of the alloy channels weren't compared, SiGe among them. The channel's gap, which the barrier for electrons subtracts, is unchecked, as are the density, the permittivity and the bonds.", "properties": {}}, "caveats": ["The potential feels no long-range field, and it sets where the ions near the interface end up, and so the interface's dipole. Melting eight pairs again in r²SCAN moved their mean barriers by up to 0.7 eV, and the standard errors leave that out.", "A stack has a gap if r²SCAN gives it over 0.3 eV at its one k-point. The others are averaged in, and the mean is unsound if they are the majority.", "By our own rule, a cell is partly crystallised if its cations' strongest Bragg peak is over half a perfect crystal's. Glassy ones have 0.15 to 0.4 of it, and some lie between.", "The hybrid's gaps of these glasses can miss those of real films by about 2 eV either way. Silica's is 9.9 eV against a measured 8.9 (Afanas'ev and Stesmans, 2000)."], "this_stack": {"electron_barrier_ev": 1.335, "hole_barrier_ev": 0.556, "r2scan_gap_at_one_k_point_ev": 2.175}, "mean_of_all_stacks": {"electron_barrier_ev": 1.633, "hole_barrier_ev": 0.257, "percent_with_a_gap": 100.0}, "partly_crystallised": false, "strongest_bragg_peak_of_the_cations": 0.331, "mean_atom_of_the_channel_faces": {"bonds_to_insulator_anions": 2.05, "bonds_to_insulator_cations": 0.0, "bonds_along_the_face": 0.0, "share_with_under_four_bonds": 0.0}, "largest_force_left_ev_angstrom": 0.185, "quench_ps": 13.8, "structure_from_learned_potential": {"lattice_angstrom": [[8.708, 4.354, 0.0], [-4.354, 8.708, 0.0], [0.0, 0.0, 35.949]], "sites_fractional": [["Si", 0.9974, 0.9979, 0.3568], ["Si", 0.2817, 0.0883, 0.3646], ["Si", 0.1895, 0.3923, 0.3577], ["Si", 0.4672, 0.5045, 0.3686], ["Si", 0.3931, 0.7971, 0.3574], ["Si", 0.6915, 0.9103, 0.3761], ["Si", 0.625, 0.2235, 0.3759], ["Si", 0.9113, 0.3043, 0.3587], ["Si", 0.8294, 0.6092, 0.3677], ["Si", 0.1147, 0.7051, 0.3573], ["C", 0.2485, 0.2414, 0.3324], ["C", 0.3429, 0.9513, 0.3317], ["C", 0.4441, 0.6439, 0.3321], ["C", 0.552, 0.3572, 0.3401], ["C", 0.6482, 0.0587, 0.3411], ["C", 0.7508, 0.7531, 0.3388], ["C", 0.8545, 0.4579, 0.3339], ["C", 0.9512, 0.1521, 0.3301], ["C", 0.053, 0.8496, 0.3294], ["C", 0.1514, 0.5486, 0.3302], ["Si", 0.1011, 0.1985, 0.3008], ["Si", 0.2008, 0.9012, 0.3003], ["Si", 0.3011, 0.5981, 0.3007], ["Si", 0.4044, 0.2983, 0.3047], ["Si", 0.5021, 0.0046, 0.3054], ["Si", 0.6029, 0.699, 0.305], ["Si", 0.698, 0.4044, 0.305], ["Si", 0.7933, 0.1005, 0.3041], ["Si", 0.8942, 0.7992, 0.3032], ["Si", 0.999, 0.5019, 0.3012], ["C", 0.15, 0.05, 0.2725], ["C", 0.45, 0.15, 0.2725], ["C", 0.35, 0.45, 0.2725], ["C", 0.65, 0.55, 0.2725], ["C", 0.55, 0.85, 0.2725], ["C", 0.85, 0.95, 0.2725], ["C", 0.75, 0.25, 0.2725], ["C", 0.05, 0.35, 0.2725], ["C", 0.95, 0.65, 0.2725], ["C", 0.25, 0.75, 0.2725], ["Si", 0.0, 0.0, 0.2422], ["Si", 0.3, 0.1, 0.2422], ["Si", 0.2, 0.4, 0.2422], ["Si", 0.5, 0.5, 0.2422], ["Si", 0.4, 0.8, 0.2422], ["Si", 0.7, 0.9, 0.2422], ["Si", 0.6, 0.2, 0.2422], ["Si", 0.9, 0.3, 0.2422], ["Si", 0.8, 0.6, 0.2422], ["Si", 0.1, 0.7, 0.2422], ["C", 0.25, 0.25, 0.212], ["C", 0.35, 0.95, 0.212], ["C", 0.45, 0.65, 0.212], ["C", 0.55, 0.35, 0.212], ["C", 0.65, 0.05, 0.212], ["C", 0.75, 0.75, 0.212], ["C", 0.85, 0.45, 0.212], ["C", 0.95, 0.15, 0.212], ["C", 0.05, 0.85, 0.212], ["C", 0.15, 0.55, 0.212], ["Si", 0.1, 0.2, 0.1817], ["Si", 0.2, 0.9, 0.1817], ["Si", 0.3, 0.6, 0.1817], ["Si", 0.4, 0.3, 0.1817], ["Si", 0.5, 1.0, 0.1817], ["Si", 0.6, 0.7, 0.1817], ["Si", 0.7, 0.4, 0.1817], ["Si", 0.8, 0.1, 0.1817], ["Si", 0.9, 0.8, 0.1817], ["Si", 1.0, 0.5, 0.1817], ["C", 0.15, 0.05, 0.1514], ["C", 0.45, 0.15, 0.1514], ["C", 0.35, 0.45, 0.1514], ["C", 0.65, 0.55, 0.1514], ["C", 0.55, 0.85, 0.1514], ["C", 0.85, 0.95, 0.1514], ["C", 0.75, 0.25, 0.1514], ["C", 0.05, 0.35, 0.1514], ["C", 0.95, 0.65, 0.1514], ["C", 0.25, 0.75, 0.1514], ["Si", 0.0, 0.0, 0.1211], ["Si", 0.3, 0.1, 0.1211], ["Si", 0.2, 0.4, 0.1211], ["Si", 0.5, 0.5, 0.1211], ["Si", 0.4, 0.8, 0.1211], ["Si", 0.7, 0.9, 0.1211], ["Si", 0.6, 0.2, 0.1211], ["Si", 0.9, 0.3, 0.1211], ["Si", 0.8, 0.6, 0.1211], ["Si", 0.1, 0.7, 0.1211], ["C", 0.25, 0.25, 0.0908], ["C", 0.35, 0.95, 0.0908], ["C", 0.45, 0.65, 0.0908], ["C", 0.55, 0.35, 0.0908], ["C", 0.65, 0.05, 0.0908], ["C", 0.75, 0.75, 0.0908], ["C", 0.85, 0.45, 0.0908], ["C", 0.95, 0.15, 0.0908], ["C", 0.05, 0.85, 0.0908], ["C", 0.15, 0.55, 0.0908], ["Si", 0.0996, 0.1949, 0.0617], ["Si", 0.1957, 0.8981, 0.0592], ["Si", 0.2974, 0.6018, 0.0612], ["Si", 0.4035, 0.2977, 0.0615], ["Si", 0.5042, 0.0018, 0.0594], ["Si", 0.6001, 0.7031, 0.0617], ["Si", 0.698, 0.4007, 0.0622], ["Si", 0.7964, 0.0991, 0.0589], ["Si", 0.9031, 0.8018, 0.0588], ["Si", 0.0025, 0.4992, 0.0621], ["C", 0.1462, 0.0496, 0.0288], ["C", 0.4567, 0.1538, 0.0278], ["C", 0.3517, 0.4492, 0.0334], ["C", 0.649, 0.5518, 0.0328], ["C", 0.5525, 0.8488, 0.029], ["C", 0.8481, 0.9507, 0.0253], ["C", 0.7442, 0.2568, 0.0303], ["C", 0.0502, 0.3463, 0.0335], ["C", 0.9579, 0.6447, 0.03], ["C", 0.2441, 0.747, 0.0276], ["Si", 0.9931, 0.0265, 0.9942], ["Si", 0.3021, 0.0956, 0.0016], ["Si", 0.2073, 0.3777, 0.0066], ["Si", 0.4932, 0.5179, 0.0045], ["Si", 0.3978, 0.8043, 0.001], ["Si", 0.7027, 0.8711, 0.9954], ["Si", 0.5975, 0.2376, 0.9955], ["Si", 0.8979, 0.3097, 0.0043], ["Si", 0.8048, 0.5868, 0.0051], ["Si", 0.105, 0.666, 0.9948], ["Ba", 0.2235, 0.5128, 0.9113], ["O", 0.574, 0.2477, 0.4185], ["Ba", 0.8082, 0.3802, 0.8984], ["O", 0.9898, 0.6612, 0.3845], ["Ba", 0.0163, 0.1686, 0.4434], ["O", 0.2531, 0.243, 0.9799], ["Ba", 0.3179, 0.6883, 0.5465], ["O", 0.3864, 0.7524, 0.6894], ["O", 0.3404, 0.7472, 0.7691], ["O", 0.6843, 0.9332, 0.4232], ["O", 0.3589, 0.4844, 0.7216], ["O", 0.1187, 0.6744, 0.7215], ["Ba", 0.8685, 0.7919, 0.9133], ["O", 0.7423, 0.347, 0.8297], ["Ba", 0.9913, 0.4899, 0.5205], ["O", 0.2518, 0.7529, 0.383], ["O", 0.5001, 0.5725, 0.4079], ["O", 0.878, 0.8983, 0.7588], ["Ba", 0.907, 0.4991, 0.7128], ["O", 0.1811, 0.8468, 0.6358], ["Ba", 0.8941, 0.7953, 0.4443], ["Ba", 0.836, 0.1001, 0.8036], ["O", 0.3296, 0.3239, 0.6114], ["Al", 0.3099, 0.901, 0.6677], ["O", 0.0262, 0.9591, 0.9555], ["Ba", 0.3041, 0.013, 0.7664], ["Ba", 0.5491, 0.4025, 0.569], ["Al", 0.2995, 0.6578, 0.7261], ["O", 0.8434, 0.0189, 0.6356], ["O", 0.057, 0.3478, 0.887], ["O", 0.7746, 0.5832, 0.4088], ["Ba", 0.6424, 0.4656, 0.4577], ["O", 0.2924, 0.5417, 0.8467], ["O", 0.5479, 0.073, 0.7636], ["O", 0.1656, 0.5093, 0.9823], ["O", 0.4948, 0.6387, 0.5973], ["Ba", 0.6381, 0.806, 0.7432], ["O", 0.4448, 0.6562, 0.9795], ["O", 0.6831, 0.3284, 0.627], ["O", 0.118, 0.7436, 0.4882], ["O", 0.8511, 0.4496, 0.9802], ["Ba", 0.2639, 0.2573, 0.677], ["O", 0.0522, 0.3487, 0.3829], ["Ba", 0.4649, 0.6954, 0.8288], ["Ba", 0.5987, 0.059, 0.9022], ["O", 0.041, 0.3648, 0.6635], ["O", 0.2062, 0.0232, 0.4709], ["O", 0.5227, 0.8434, 0.3816], ["Ba", 0.6307, 0.8279, 0.6273], ["Ba", 0.2509, 0.5699, 0.4465], ["Ba", 0.4301, 0.9062, 0.4456], ["O", 0.443, 0.9999, 0.6465], ["Ba", 0.0735, 0.0953, 0.8907], ["Ba", 0.9951, 0.8501, 0.588], ["Ba", 0.5622, 0.5176, 0.6685], ["O", 0.3525, 0.9516, 0.9787], ["O", 0.3685, 0.1016, 0.4014], ["O", 0.0726, 0.7036, 0.9525], ["O", 0.8059, 0.6068, 0.8628], ["O", 0.4914, 0.1077, 0.5202], ["O", 0.2256, 0.0098, 0.7006], ["Al", 0.7847, 0.5222, 0.8185], ["O", 0.5339, 0.3884, 0.9787], ["O", 0.4256, 0.5224, 0.4972], ["Ba", 0.0517, 0.7506, 0.7884], ["O", 0.8761, 0.9518, 0.3843], ["O", 0.7731, 0.3509, 0.5196], ["O", 0.1279, 0.0445, 0.3825], ["O", 0.8231, 0.0297, 0.876], ["O", 0.0791, 0.6042, 0.5775], ["O", 0.9454, 0.1831, 0.9787], ["Ba", 0.2065, 0.5638, 0.6352], ["O", 0.7933, 0.2567, 0.3876], ["O", 0.1097, 0.1068, 0.8187], ["Ba", 0.5442, 0.3538, 0.7695], ["O", 0.6838, 0.3589, 0.7154], ["Ba", 0.3519, 0.0857, 0.5804], ["Ba", 0.3579, 0.2412, 0.4694], ["Ba", 0.9794, 0.8923, 0.6912], ["O", 0.1799, 0.9301, 0.5476], ["O", 0.7613, 0.7163, 0.9798], ["Ba", 0.7156, 0.1196, 0.4937], ["O", 0.1256, 0.3637, 0.4735], ["O", 0.6625, 0.9194, 0.9546], ["O", 0.6502, 0.1872, 0.9561], ["O", 0.3167, 0.4334, 0.3841], ["O", 0.9362, 0.522, 0.7909], ["O", 0.9372, 0.9738, 0.4993], ["Al", 0.1129, 0.9212, 0.5022], ["Ba", 0.6551, 0.1466, 0.6769], ["O", 0.6489, 0.5958, 0.7922], ["Ba", 0.9119, 0.2605, 0.6105], ["Ba", 0.1272, 0.3746, 0.8166], ["O", 0.7462, 0.7121, 0.6825]]}, "structure_after_r2scan": {"lattice_angstrom": [[8.708, 4.354, 0.0], [-4.354, 8.708, 0.0], [0.0, 0.0, 35.949]], "sites_fractional": [["Si", 0.9985, 0.9984, 0.3566], ["Si", 0.2782, 0.0932, 0.3628], ["Si", 0.1898, 0.394, 0.3577], ["Si", 0.471, 0.5008, 0.3677], ["Si", 0.3929, 0.7974, 0.3573], ["Si", 0.6976, 0.9011, 0.3753], ["Si", 0.6253, 0.2119, 0.3756], ["Si", 0.9116, 0.3039, 0.3587], ["Si", 0.8314, 0.6059, 0.368], ["Si", 0.1155, 0.7053, 0.3568], ["C", 0.246, 0.2443, 0.3313], ["C", 0.3425, 0.952, 0.3315], ["C", 0.4451, 0.6436, 0.3321], ["C", 0.5517, 0.3525, 0.34], ["C", 0.65, 0.0544, 0.3407], ["C", 0.7517, 0.7488, 0.3388], ["C", 0.8552, 0.457, 0.3335], ["C", 0.9514, 0.1522, 0.3299], ["C", 0.0538, 0.85, 0.329], ["C", 0.1514, 0.549, 0.3297], ["Si", 0.1, 0.1989, 0.3006], ["Si", 0.201, 0.9015, 0.3003], ["Si", 0.3017, 0.5981, 0.3009], ["Si", 0.4041, 0.2982, 0.3047], ["Si", 0.5027, 0.0039, 0.3056], ["Si", 0.6032, 0.6982, 0.3051], ["Si", 0.6983, 0.4029, 0.3052], ["Si", 0.7935, 0.0999, 0.3043], ["Si", 0.8951, 0.7984, 0.3035], ["Si", 0.9991, 0.502, 0.3013], ["C", 0.15, 0.05, 0.2725], ["C", 0.45, 0.15, 0.2725], ["C", 0.35, 0.45, 0.2725], ["C", 0.65, 0.55, 0.2725], ["C", 0.55, 0.85, 0.2725], ["C", 0.85, 0.95, 0.2725], ["C", 0.75, 0.25, 0.2725], ["C", 0.05, 0.35, 0.2725], ["C", 0.95, 0.65, 0.2725], ["C", 0.25, 0.75, 0.2725], ["Si", 0.0, 0.0, 0.2422], ["Si", 0.3, 0.1, 0.2422], ["Si", 0.2, 0.4, 0.2422], ["Si", 0.5, 0.5, 0.2422], ["Si", 0.4, 0.8, 0.2422], ["Si", 0.7, 0.9, 0.2422], ["Si", 0.6, 0.2, 0.2422], ["Si", 0.9, 0.3, 0.2422], ["Si", 0.8, 0.6, 0.2422], ["Si", 0.1, 0.7, 0.2422], ["C", 0.25, 0.25, 0.212], ["C", 0.35, 0.95, 0.212], ["C", 0.45, 0.65, 0.212], ["C", 0.55, 0.35, 0.212], ["C", 0.65, 0.05, 0.212], ["C", 0.75, 0.75, 0.212], ["C", 0.85, 0.45, 0.212], ["C", 0.95, 0.15, 0.212], ["C", 0.05, 0.85, 0.212], ["C", 0.15, 0.55, 0.212], ["Si", 0.1, 0.2, 0.1817], ["Si", 0.2, 0.9, 0.1817], ["Si", 0.3, 0.6, 0.1817], ["Si", 0.4, 0.3, 0.1817], ["Si", 0.5, 1.0, 0.1817], ["Si", 0.6, 0.7, 0.1817], ["Si", 0.7, 0.4, 0.1817], ["Si", 0.8, 0.1, 0.1817], ["Si", 0.9, 0.8, 0.1817], ["Si", 1.0, 0.5, 0.1817], ["C", 0.15, 0.05, 0.1514], ["C", 0.45, 0.15, 0.1514], ["C", 0.35, 0.45, 0.1514], ["C", 0.65, 0.55, 0.1514], ["C", 0.55, 0.85, 0.1514], ["C", 0.85, 0.95, 0.1514], ["C", 0.75, 0.25, 0.1514], ["C", 0.05, 0.35, 0.1514], ["C", 0.95, 0.65, 0.1514], ["C", 0.25, 0.75, 0.1514], ["Si", 0.0, 0.0, 0.1211], ["Si", 0.3, 0.1, 0.1211], ["Si", 0.2, 0.4, 0.1211], ["Si", 0.5, 0.5, 0.1211], ["Si", 0.4, 0.8, 0.1211], ["Si", 0.7, 0.9, 0.1211], ["Si", 0.6, 0.2, 0.1211], ["Si", 0.9, 0.3, 0.1211], ["Si", 0.8, 0.6, 0.1211], ["Si", 0.1, 0.7, 0.1211], ["C", 0.25, 0.25, 0.0908], ["C", 0.35, 0.95, 0.0908], ["C", 0.45, 0.65, 0.0908], ["C", 0.55, 0.35, 0.0908], ["C", 0.65, 0.05, 0.0908], ["C", 0.75, 0.75, 0.0908], ["C", 0.85, 0.45, 0.0908], ["C", 0.95, 0.15, 0.0908], ["C", 0.05, 0.85, 0.0908], ["C", 0.15, 0.55, 0.0908], ["Si", 0.0994, 0.1951, 0.0616], ["Si", 0.1959, 0.8978, 0.0591], ["Si", 0.2972, 0.6011, 0.0608], ["Si", 0.4038, 0.2977, 0.0611], ["Si", 0.504, 0.0014, 0.0592], ["Si", 0.6002, 0.7027, 0.0613], ["Si", 0.6978, 0.4004, 0.0618], ["Si", 0.7961, 0.0993, 0.0588], ["Si", 0.9026, 0.8012, 0.0585], ["Si", 0.0029, 0.4993, 0.0616], ["C", 0.1461, 0.0497, 0.029], ["C", 0.4565, 0.1531, 0.0275], ["C", 0.3515, 0.4486, 0.033], ["C", 0.6486, 0.5514, 0.0324], ["C", 0.5517, 0.8483, 0.0289], ["C", 0.8464, 0.9508, 0.0254], ["C", 0.7441, 0.2564, 0.0301], ["C", 0.05, 0.3456, 0.0333], ["C", 0.9579, 0.6447, 0.0295], ["C", 0.244, 0.7464, 0.0273], ["Si", 0.9923, 0.0247, 0.9951], ["Si", 0.3015, 0.0949, 0.0015], ["Si", 0.2068, 0.3772, 0.0061], ["Si", 0.4933, 0.5164, 0.0039], ["Si", 0.3974, 0.8034, 0.0008], ["Si", 0.7008, 0.8718, 0.995], ["Si", 0.5977, 0.2362, 0.9948], ["Si", 0.898, 0.3083, 0.004], ["Si", 0.8044, 0.5868, 0.0046], ["Si", 0.1057, 0.6664, 0.9937], ["Ba", 0.2364, 0.5068, 0.9125], ["O", 0.5841, 0.2107, 0.4199], ["Ba", 0.8169, 0.3691, 0.9006], ["O", 0.99, 0.6618, 0.3833], ["Ba", 0.0332, 0.1769, 0.4469], ["O", 0.2527, 0.2415, 0.9793], ["Ba", 0.3475, 0.6839, 0.5481], ["O", 0.412, 0.7296, 0.6971], ["O", 0.3608, 0.7255, 0.7773], ["O", 0.6951, 0.9046, 0.4224], ["O", 0.3761, 0.4663, 0.7297], ["O", 0.1407, 0.6638, 0.727], ["Ba", 0.8692, 0.789, 0.9141], ["O", 0.7614, 0.3366, 0.8305], ["Ba", 0.0072, 0.5101, 0.5214], ["O", 0.2523, 0.7515, 0.3824], ["O", 0.5161, 0.5578, 0.4071], ["O", 0.8978, 0.889, 0.7605], ["Ba", 0.9244, 0.4903, 0.7199], ["O", 0.2208, 0.8435, 0.642], ["Ba", 0.909, 0.7945, 0.4447], ["Ba", 0.8326, 0.0846, 0.8076], ["O", 0.3774, 0.3149, 0.6287], ["Al", 0.3457, 0.8847, 0.6767], ["O", 0.0261, 0.9517, 0.9574], ["Ba", 0.3338, 0.9901, 0.7781], ["Ba", 0.5809, 0.3942, 0.574], ["Al", 0.3199, 0.6402, 0.7342], ["O", 0.8836, 0.0093, 0.6345], ["O", 0.0687, 0.3439, 0.888], ["O", 0.7845, 0.5771, 0.4096], ["Ba", 0.6615, 0.4359, 0.4547], ["O", 0.346, 0.4839, 0.8506], ["O", 0.5797, 0.0469, 0.7846], ["O", 0.1637, 0.5081, 0.982], ["O", 0.5144, 0.6312, 0.6012], ["Ba", 0.6561, 0.7946, 0.7469], ["O", 0.4442, 0.6554, 0.9789], ["O", 0.7327, 0.3338, 0.6286], ["O", 0.1445, 0.7442, 0.4898], ["O", 0.8508, 0.4487, 0.9799], ["Ba", 0.2844, 0.2493, 0.6913], ["O", 0.0528, 0.3482, 0.3826], ["Ba", 0.5042, 0.66, 0.8349], ["Ba", 0.5957, 0.056, 0.9014], ["O", 0.0683, 0.3581, 0.6714], ["O", 0.2203, 0.0333, 0.4746], ["O", 0.5225, 0.8455, 0.3809], ["Ba", 0.6639, 0.8064, 0.632], ["Ba", 0.2803, 0.5761, 0.4477], ["Ba", 0.4508, 0.9533, 0.442], ["O", 0.4854, 0.9763, 0.6563], ["Ba", 0.0824, 0.0897, 0.8963], ["Ba", 0.0336, 0.8403, 0.5939], ["Ba", 0.5835, 0.4959, 0.6745], ["O", 0.3505, 0.9508, 0.9784], ["O", 0.3637, 0.1243, 0.3985], ["O", 0.0795, 0.7017, 0.9507], ["O", 0.7983, 0.6, 0.8638], ["O", 0.5114, 0.1466, 0.54], ["O", 0.2619, 0.9914, 0.7099], ["Al", 0.8074, 0.51, 0.8202], ["O", 0.5333, 0.3868, 0.9781], ["O", 0.4494, 0.5098, 0.499], ["Ba", 0.0692, 0.7468, 0.7932], ["O", 0.8755, 0.9517, 0.3829], ["O", 0.8017, 0.3475, 0.5186], ["O", 0.1285, 0.0441, 0.3822], ["O", 0.8287, 0.026, 0.879], ["O", 0.1218, 0.5852, 0.58], ["O", 0.9459, 0.1809, 0.9784], ["Ba", 0.2435, 0.5567, 0.6415], ["O", 0.7902, 0.2604, 0.3866], ["O", 0.1518, 0.0763, 0.8271], ["Ba", 0.5625, 0.3357, 0.7758], ["O", 0.7006, 0.3314, 0.7197], ["Ba", 0.3661, 0.0763, 0.5953], ["Ba", 0.3691, 0.2523, 0.4872], ["Ba", 0.0107, 0.8805, 0.6961], ["O", 0.2054, 0.9299, 0.5504], ["O", 0.7615, 0.7172, 0.9796], ["Ba", 0.743, 0.1104, 0.5136], ["O", 0.144, 0.3733, 0.4771], ["O", 0.6567, 0.9168, 0.9541], ["O", 0.6512, 0.186, 0.9555], ["O", 0.3174, 0.4383, 0.3833], ["O", 0.9675, 0.5136, 0.797], ["O", 0.9565, 0.9641, 0.5017], ["Al", 0.1348, 0.9202, 0.5051], ["Ba", 0.6945, 0.141, 0.6735], ["O", 0.6785, 0.5781, 0.7901], ["Ba", 0.9644, 0.269, 0.6149], ["Ba", 0.1561, 0.3485, 0.8203], ["O", 0.7743, 0.6946, 0.687]]}, "definitions": "The barrier for holes is the channel's valence edge less the insulator's, and that for electrons is the insulator's conduction edge less the channel's. By our own rule, the glass's valence edge passes over one filled level for every 20 anions, which in oxides usually puts it 0.2 to 0.7 eV under the highest, and with nitrogen can put it further. Its conduction edge passes over up to as many empty levels that are spread over fewer than ten atoms.", "run_times": ["r²SCAN and HSE06 on the channel's crystal in our DFT code (8 atoms): 9 s on 16 vCPUs (AMD EPYC).", "melt, quench and vibrations of the glass with PET-MAD, 6 runs (90 atoms): 2,175 to 2,946 s each on 4 vCPUs (AMD EPYC).", "r²SCAN relaxation of the glass in our DFT code, 6 runs (90 atoms): 245 to 1,020 s each on 16 vCPUs (AMD EPYC, Intel Xeon).", "levels of the glass in our DFT code, once with HSE06 and twice with dielectric-dependent PBE0, 6 runs (90 atoms): 290 to 783 s each on 16 vCPUs (AMD EPYC, Intel Xeon).", "melt and quench of the insulator on the channel with PET-MAD, 10 runs (224 atoms): 1,089 to 1,549 s each on 16 vCPUs (AMD EPYC).", "r²SCAN relaxation of the stack in our DFT code, 10 runs (224 atoms): 145 to 500 s each on 16 vCPUs (AMD EPYC, Intel Xeon)."]}